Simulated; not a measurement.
{"formula": "GeSiO4", "space_group": "I-4", "property": "Bader charges", "method": {"name": "r²SCAN, with Bader's analysis of the density", "program": "our DFT code", "known_error": "In our tests on over 100 crystals, our DFT code's and VASP's mean charges of an element differed by 0.01 e in the median, and by about 0.3 e at most, in perchlorates, where our DFT code's match a calculation with all the electrons."}, "notes": ["A Bader charge is not an oxidation state: in a salt it's usually smaller, and in an alloy it also counts how the atoms share the space.", "Our own script averages the atoms' charges, and gives any maximum of the density on a bond between two like atoms of a non-metal or metalloid to those atoms.", "The remaining notes are on the crystal's structure and ground state.", "The gap in r²SCAN is typically 20 to 30% too narrow, by our tests."], "values": {"mean_charges_e": {"Ge": 2.6, "Si": 3.34, "O": -1.49}, "mean_basin_volumes_Å3": {"Ge": 7.7, "Si": 2.8, "O": 18.9}}, "structure": {"cell": {"a": 4.965, "c": 7.439}, "sites": [["Ge", "2a", 0, 0, 0], ["Si", "2c", 0, 0.5, 0.25], ["O", "8g", 0.1288, 0.2606, 0.1294]], "relaxed_in": "r²SCAN", "starting_structure": "a calculated one from the Alexandria database"}, "ground_state": {"method": "r²SCAN", "program": "our DFT code", "energy_above_hull_meV_per_atom": 50, "magnetic_order": "none"}, "notes_on_the_results": {"notes": ["The basins leave out 6% of the cell, where the density is under 0.001 electrons per bohr³."]}, "run_times": {"this_property": ["Our DFT code, r²SCAN single point with Bader charges (6 atoms, 432 k-points): 8 s on 4 vCPUs (AMD EPYC)."]}}